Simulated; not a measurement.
{"step": "H2* → 2 H*", "covered_by": "Cl*, 7 in the cell, or 7.0 a nm²", "face": "Rh(111)", "about": "Part of a network of reactions for the thermal atomic layer deposition of Rh on itself. The slab was cut from the crystal at rev-vdW-DF2's lattice (a = 3.811 Å), and is 6.6 Å thick, with its lowest 50% of atoms held. In rev-vdW-DF2's tests of this slab with Cl, CO and an adatom, a finer k-mesh than the energies' moved an energy of adsorption by up to 0.01 eV (0.6%), a wider cell (where the site was the same) by 0.04 eV (2.1%), and more held layers by 0.06 eV (3.0%), where the percentages are of those energies' mean size. The clean slab has no moment in rev-vdW-DF2, but r²SCAN+rVV10 has a magnetic state that is 3 meV an atom lower, which isn't used.", "method": "Plane-wave PAW DFT in our DFT code. rev-vdW-DF2 made the structures and vibrations, from starts that learned potentials proposed, and r²SCAN+rVV10, optB88-vdW and RPBE are single points on those structures. optB88-vdW is close kin to rev-vdW-DF2, so their agreement shows little. RPBE has no dispersion, so it binds large fragments too weakly, to the slab and to each other. A star marks what is adsorbed. Energies are electronic, with no zero-point energy unless they say so. PET-MAD ran with D3 dispersion. The slab is Rh64, with its lowest 32 atoms held, in a cell of 1.01 nm² by 22.5 Å, with a dipole correction. Its k-mesh is 2×2 shifted for structures and 3×3 shifted for energies, which are extrapolated from a Gaussian smearing of 0.2 eV. Each energy had a search for lower electronic states. rev-vdW-DF2's also tested for a magnet, and the other methods have spin only where it found one. In a bond or a structure the slab's atoms are marked (s) and the layer's (l), and z is from the slab's highest atom under the layer alone. Atoms count as bonded within 1.22 times the sum of their covalent radii plus 0.1 Å, and hollows of different stacking aren't told apart. Wavenumbers are with the slab held still, so by the reduced mass the stretch of a bond to one of its atoms is too low, by up to about half where that atom is much the lighter. The layer is held still too, so the stretch of a heavy atom's bond to one of its light atoms can be several times too low. The layer's copies are spectators, and whatever the equation names is added to them. Every structure has that same count, which stay whole on the slab but are arranged anew, and its energy is taken against the layer alone, as its own search arranged it, which needn't be the lowest way. What is added can squeeze the spectators into the rest of a small cell, which can cost more than on a wide face at this coverage. Only a metal atom that is added, bare or in a complex, may bond to spectators, and not if one of its ligands is their like. Any other bond to one counts as another species, and so as another step. Whether such a layer would form, or last at a process's temperature, isn't tested here. Each reactant and product is at its lowest found, in a cell of its own with the whole layer. But H2* was sought by landing the free molecule, so a lower form may lie behind a barrier. A path may pass through such a form, and the values still count from the given one.", "the_layer_alone_in_rev-vdW-DF2": {"copies_by_their_bonds": {"Cl to 2 Rh": 5, "Cl to 3 Rh": 2}}, "search": "The learned potential PET-MAD began 18 scans and 40 guesses with the bonds half made, tried tops in 64 further arrangements of the spectators, and refined the lowest. DFT tried 3 of its lowest paths, and a lower one may exist. Moves between sites, of the spectators too, are taken to be faster than the step.", "known_errors": ["Against 15 barriers of small molecules on Ru, Rh, Ir and NiAl, derived from measurements (three are those of functionals that match molecular beams, one of them RPBE), the mean absolute error was 0.41 eV (46% of the mean size) in rev-vdW-DF2, 0.50 (55%) in r²SCAN+rVV10, 0.35 (39%) in optB88-vdW and 0.16 (18%) in RPBE. On average rev-vdW-DF2 put the 7 from the gas 0.56 eV (77%) too low, the 5 splittings on the surface 0.29 eV (31%) too low and the 3 recombinations 0.28 eV (22%) too high. In rev-vdW-DF2, 29 differences between them of over 0.2 eV (0.87 on average) were 58% off, and 86% had the right sign. So rev-vdW-DF2 missed our pass mark (0.2 eV and 25%, with differences under 50% off and 85% right in sign). RPBE met it. Trends between faces are barely tested. No measured case had a halogen, a precursor or a large ligand, or was on Mo or a silicide.", "That check is of clean faces. Among spectators only two values were checked, water's binding among O on Ru and CO's barrier to burning among O on Rh (with 0.44 of a layer, against the measured 0.5), and the mean absolute error was 0.18 eV (20% of the mean size) in rev-vdW-DF2, 0.33 (37%) in r²SCAN+rVV10, 0.18 (21%) in optB88-vdW and 0.27 (30%) in RPBE. These are too few for a pass.", "A lower arrangement may exist. A fragment that is no step's reactant has seldom had such a start.", "Of 161 random states and tops on covered faces, a search twice as long from another seed found one lower by over 0.1 eV for 29 (18%), by 1.12 eV at most, and only a higher one for 25. It found one for 1 of the 2 that had none.", "In 14 random cases with no spin in the narrower cells, VASP's r²SCAN+rVV10 gave the saddles' heights over their two ends within 0.008 eV of this program's on average (1.0% of their mean size), and 0.04 eV at worst."], "outcome": "The top is a saddle that was converged on DFT's forces, with a negative curvature along its mode. DFT relaxations from its two sides gave the structures before and after it. Those could stop at 0.05 eV/Å, so either may be a shelf and no true minimum.", "top_above_the_reactants_eV": {"covered": {"rev-vdW-DF2": 0.19, "r²SCAN+rVV10": 0.06, "optB88-vdW": 0.31, "RPBE": 0.43, "range": "0.37 eV, 149% of their mean size (0.25 eV without RPBE)"}, "clean": {"rev-vdW-DF2": 0.02, "r²SCAN+rVV10": 0.01, "optB88-vdW": 0.04, "RPBE": 0.03}}, "top_above_the_free_molecule_eV": {"covered": {"rev-vdW-DF2": 0.17, "r²SCAN+rVV10": 0.06, "optB88-vdW": 0.25, "RPBE": 0.47, "range": "0.41 eV, 173% of their mean size (0.19 eV without RPBE)", "signs": "agree"}, "clean": {"rev-vdW-DF2": -0.45, "r²SCAN+rVV10": -0.64, "optB88-vdW": -0.35, "RPBE": -0.19}}, "top_above_the_products_eV": {"covered": {"rev-vdW-DF2": 0.65, "r²SCAN+rVV10": 0.74, "optB88-vdW": 0.62, "RPBE": 0.63, "range": "0.12 eV, 18% of their mean size (0.12 eV without RPBE)"}, "clean": {"rev-vdW-DF2": 0.59, "r²SCAN+rVV10": 0.63, "optB88-vdW": 0.57, "RPBE": 0.55}}, "reaction_energy_eV": {"covered": {"rev-vdW-DF2": -0.46, "r²SCAN+rVV10": -0.68, "optB88-vdW": -0.31, "RPBE": -0.2, "range": "0.48 eV, 116% of their mean size (0.37 eV without RPBE)", "signs": "agree"}, "clean": {"rev-vdW-DF2": -0.57, "r²SCAN+rVV10": -0.62, "optB88-vdW": -0.53, "RPBE": -0.53}}, "rise_of_the_top_from_the_clean_face_eV": {"rev-vdW-DF2": 0.62, "r²SCAN+rVV10": 0.7, "optB88-vdW": 0.61, "RPBE": 0.66, "range": "0.09 eV, 14% of their mean size (0.09 eV without RPBE)", "signs": "agree"}, "entrance": {"about": "A rough estimate of what it costs to get through the layer. PET-MAD pressed the molecule through the layer onto the slab and lifted it off in several ways, and DFT relaxed only the highest point of the lowest one or two, with the height of its centre held and springs that keep its bonds from stretching far, which can raise it. A point whose layer then moved by over 0.8 Å is passed over, so the easiest way in may be lower. It lay 2.9 Å from the slab. That is no saddle, it includes any rearranging of the layer, and the factor has no entropy. The layer moved by up to 0.8 Å in that relaxation, so a point further in may lie higher.", "above_the_free_molecule_eV": {"rev-vdW-DF2": 0.22, "r²SCAN+rVV10": 0.15, "optB88-vdW": 0.21, "RPBE": 0.48, "range": "0.33 eV, 125% of their mean size (0.07 eV without RPBE)", "signs": "agree"}, "°C": [200, 300, 400], "log10_Boltzmann_factor": {"rev-vdW-DF2": [-2.3, -1.9, -1.6], "r²SCAN+rVV10": [-1.6, -1.4, -1.2], "optB88-vdW": [-2.2, -1.9, -1.6], "RPBE": [-5.1, -4.2, -3.6], "range": [3.5, 2.8, 2.4], "range_without_RPBE": [0.7, 0.5, 0.4]}}, "rates": {"about": "By transition-state theory, at kT/h over the highest in free energy of the top and the two sides, with no tunnelling, diffusion or count of equivalent paths. Where two fragments meet, a constant is per site, and is to be multiplied by both coverages. The adsorbate's atoms vibrate harmonically on a rigid slab, with imaginary modes and those under 50 cm⁻¹ raised to that, which understates the entropy of what is loosely bound. They leave out the layer's own vibrations and the entropy of its arrangements.", "°C": [200, 300, 400], "forward": {"rev-vdW-DF2_zero_point_change_to_the_top_eV": -0.01, "rev-vdW-DF2_prefactor_over_the_top_at_300_°C_per_s": "4.8e+10", "log10_rate_constant_per_s": {"rev-vdW-DF2": [8.9, 9.1, 9.3], "r²SCAN+rVV10": [10.3, 10.2, 10.2], "optB88-vdW": [7.7, 8.1, 8.4], "RPBE": [6.4, 7.0, 7.5], "range": [3.9, 3.2, 2.7], "range_without_RPBE": [2.6, 2.1, 1.8]}}, "backward": {"rev-vdW-DF2_zero_point_change_to_the_top_eV": -0.07, "rev-vdW-DF2_prefactor_over_the_top_at_300_°C_per_s": "4.5e+13", "log10_rate_constant_per_s": {"rev-vdW-DF2": [7.3, 8.5, 9.4], "r²SCAN+rVV10": [6.4, 7.8, 8.8], "optB88-vdW": [7.7, 8.8, 9.6], "RPBE": [7.5, 8.7, 9.6], "range": [1.3, 1.0, 0.8], "range_without_RPBE": [1.3, 1.0, 0.8]}}, "from_the_gas": {"about": "Of an ideal gas that is trapped at every collision, and then either leaves or takes this step, on 15 sites a nm². It assumes a free way to where the path begins, which may be a ready hole in the layer, so the real chance may be orders of magnitude lower, as by the entrance's factor.", "collisions_per_site_and_s_at_10_Pa": [57000.0, 52000.0, 48000.0], "log10_chance_per_collision_if_the_way_in_is_free": {"rev-vdW-DF2": [-3.1, -2.8, -2.5], "r²SCAN+rVV10": [-2.0, -1.8, -1.7], "optB88-vdW": [-4.0, -3.5, -3.1], "RPBE": [-6.3, -5.4, -4.7], "range": [4.3, 3.6, 3.0], "range_without_RPBE": [2.0, 1.7, 1.4]}}}, "in_rev-vdW-DF2": {"apart": {"H2*": "it lies clear of the slab", "H*": "H to 3 Rh"}, "along_the_path": {"before": {"eV_against_the_top_on_the_structures_mesh": -0.1, "parting_H1–H2_Å": 0.86, "bonded": "H to 1 Rh (×2)"}, "top": {"eV_against_the_top_on_the_structures_mesh": 0.0, "parting_H1–H2_Å": 1.15, "bonded": "H to 1 Rh (×2)"}, "after": {"eV_against_the_top_on_the_structures_mesh": -0.15, "parting_H1–H2_Å": 1.96, "bonded": "H to 1 Rh; H to 3 Rh"}}, "at_the_top": {"bonds_to_the_slab_Å": {"H1–Rh(s)": [1.61], "H2–Rh(s)": [1.66]}, "bader_charge_e": 0.03, "bader_charges_e": {"H1": 0.03, "H2": 0.01}, "work_function_eV": {"the_layer_alone": 5.65, "with_it": 5.79}, "wavenumbers_cm-1": "724i 199 348 411 1744 1948", "to_the_nearest_spectators_Å": ["H1–Cl(l) 2.77", "H1–Cl(l) 2.86", "H2–Cl(l) 3.24"], "structure_Å": "H1 0.00 0.00 1.61; H2 0.14 1.09 1.26; Rh(s) 0.07 0.01 0.00; Cl(l) -2.65 -0.46 2.27; Cl(l) 2.66 -0.90 2.13; Cl(l) 2.19 3.48 2.00"}}, "notes": ["H2* is bound differently on the clean face (H to 1 Rh (×2)), so the two faces' values are of unlike states."], "doubts": ["Some of these results are doubtful; see the notes after them."], "notes_on_the_results": {"doubts": ["On PET-MAD 30 of 40 starts of H2* on the clean face broke up, so it may split as it lands. Its state is only the lowest that stayed whole."]}, "run_times": ["a search for a fragment's layers with the learned potential PET-MAD (80 atoms): 1,320 s on 16 vCPUs (AMD EPYC).", "anneals by molecular dynamics, and relaxations with a learned potential, and not DFT (71 atoms): 82 s on one shared H100.", "relaxations with a learned potential, and not DFT (71 atoms): 2 s on one shared H100.", "rev-vdW-DF2 relaxation of a slab in our DFT code, 4 runs (71 atoms): 32 to 49 s each on 16 vCPUs (AMD EPYC).", "rev-vdW-DF2 single point on a slab in our DFT code, with a search for lower electronic states, 3 runs (71 to 73 atoms): 17 to 310 s each on 16 vCPUs (AMD EPYC).", "a search for a fragment's poses with the learned potential PET-MAD (66 atoms): 152 s on 16 vCPUs (AMD EPYC).", "a search for a step's saddles with the learned potential PET-MAD, 2 runs (66 to 73 atoms): 531 to 657 s each on 16 vCPUs (AMD EPYC).", "a search for a fragment's poses among spectators with the learned potential PET-MAD (73 atoms): 313 s on 16 vCPUs (AMD EPYC).", "rev-vdW-DF2 search for a saddle and its ends in our DFT code, with the learned potential PET-MAD choosing the steps (73 atoms): 582 s on 16 vCPUs (AMD EPYC).", "r²SCAN+rVV10 single point on a slab in our DFT code, with a search for lower electronic states, 2 runs (71 to 73 atoms): 123 to 145 s each on 16 vCPUs (AMD EPYC).", "optB88-vdW single point on a slab in our DFT code, with a search for lower electronic states, 2 runs (71 to 73 atoms): 41 to 63 s each on 16 vCPUs (AMD EPYC).", "RPBE single point on a slab in our DFT code, with a search for lower electronic states, 2 runs (71 to 73 atoms): 29 to 42 s each on 16 vCPUs (AMD EPYC).", "rev-vdW-DF2 force constants of an adsorbate by finite differences in our DFT code (73 atoms): 130 s on 16 vCPUs (AMD EPYC)."]}